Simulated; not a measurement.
{"formula": "Nb3Ir", "space_group": "Pm-3n", "property": "relaxed structure and ground state", "method": {"name": "BLYP", "program": "dft", "in_general": "The crystal is relaxed with density functional theory in a plane-wave PAW code, using BLYP, a GGA functional, with spin. DFT starts from a learned potential's guess (PET-MAD or PET-OMat) where that lies near the starting structure, and from the starting structure too where the guess goes far. A few collinear magnetic orders are tried wherever a moment survives, and the relaxation keeps the starting symmetry unless such an order lowers it. All this is at 0 K, for perfectly ordered crystals, without zero-point energy, spin–orbit coupling, a Hubbard U or long-range dispersion forces."}, "values": {"volume_Å3_per_atom": 17.9, "density_g_per_cm3": 10.92, "formation_energy_eV_per_atom": -0.441, "band_gap_eV": 0.0, "magnetic_order": "none"}, "structure": {"cell": {"a": 5.232}, "sites": [["Nb", "6c", 0.25, 0, 0.5], ["Ir", "2a", 0, 0, 0]], "relaxed_in": "BLYP", "starting_structure": "a measured one from the Crystallography Open Database", "before_relaxation": {"space_group": "Pm-3n", "cell": {"a": 5.131}, "sites": [["Nb", "6c", 0.25, 0, 0.5], ["Ir", "2a", 0, 0, 0]]}}, "measured": ["Measured at an unlisted temperature: a = 5.131 Å (Geller et al., Journal of the American Chemical Society 77, 1502, 1955; COD 4124664). The relaxed volume is 6.0% larger."], "notes_on_the_results": {"notes": ["Relaxed Nb₃Ir: space group Pm-3n, 8 atoms in the primitive cell, 17.90 Å³ per atom, 10.92 g/cm³", "Neighbours: Nb has 10 Nb (2 at 2.62 and 8 at 3.20 Å) and 4 Ir at 2.92 Å. Ir has 12 Nb at 2.92 Å [icosahedron].", "Formation energy: −0.441 eV per atom, from bcc Nb (space group Im-3m) and fcc Ir (space group Fm-3m).", "Magnetism: no moments. No lower state came from starting with parallel or opposed spins.", "Band gap (BLYP): none, so it is a metal. The density of states at the Fermi level, averaged over about 0.1 eV, is 0.67 per eV per atom."]}, "run_times": {"this_calculation": ["BLYP single point, 10 runs: from 5 s (8 atoms, 256 k-points, spin-polarised, light settings) to 39 s (16 atoms, 128 k-points, spin-polarised, light settings) on 4 vCPUs (Intel Xeon), summing to 1.9 min.", "BLYP relaxation (8 atoms, 7×7×7 k-mesh, 5 steps): 10 s on 4 vCPUs (Intel Xeon).", "BLYP single point with band energies (8 atoms, 500 k-points, bands at 78 k-points): 8 s on 4 vCPUs (Intel Xeon).", "Together these used 8.7 vCPU-minutes."]}}